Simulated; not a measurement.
{"material": "amorphous PYO₄ on InGaAs₂", "family": "amorphous insulators on silicon, germanium and other cubic channels", "design": {"channel": "InGaAs2", "host": "P", "guest": "Y", "share": 0.5, "nitrogen": 0}, "what": "one periodic stack of amorphous PYO₄ and InGaAs₂(001), with two interfaces", "formula": "Ga24In24Y24As40O108P24", "method": "A stack is periodic, with two abrupt interfaces on InGaAs₂(001), and has no native oxide, interlayer, hydrogen or fixed charge. Both of the channel's faces end in Ga and In. The insulator has just enough extra anions to take the electrons of the faces' cut bonds. The channel is an unstrained, ordered cell of eight atoms, and not a random alloy. The insulator was melted and quenched between the faces by the learned potential PET-MAD, with every mass set to 25 u, under restraints that keep the channel whole, its back bonds free of anions, the anions apart and the film unpolarised. Then r²SCAN relaxed it for up to about eight steps at one k-point, with the channel's inner planes held, and lined up the two sides by the potentials at their atoms. The insulator's edges are medians over 6 cells of the glass alone, which PET-MAD quenched and r²SCAN relaxed. They are from PBE0 with 1/ε∞ of exact exchange, in one snapshot of PET-MAD's zero-point and 300 K vibrations. The channel's edges are HSE06's at r²SCAN's lattice, with the valence edge raised as spin–orbit coupling raises r²SCAN's. The code is our DFT code, but for the channel's lattice and spin–orbit shift and the glass's ε∞, which are VASP's.", "check_against_measurements": {"summary": "This method failed its check, against internal photoemission from one group on 12 channels and photoemission from seven groups on silicon. Between channels, a change in the insulator's conduction edge over the channel's valence edge was 0.68 eV off (root mean square), where 0.5 was allowed and predicting no change gives 0.70. A change of insulator was 0.69 eV off for electrons, against 0.64, and 0.87 for holes, against 0.92. Without silica, both were about twice as far off as predicting no change. Against internal photoemission, the conduction edges of insulators other than silica lay 0.5 eV too low on silicon, on average, and 0.5 eV too high on germanium. Barriers for holes were 0.7 eV too high on average, and Al₂O₃'s and HfO₂'s on silicon 0.9 to 2.3 eV too high. Nine of the alloy channels weren't compared, SiGe among them. The channel's gap, which the barrier for electrons subtracts, is unchecked, as are the density, the permittivity and the bonds.", "properties": {}}, "caveats": ["The potential feels no long-range field, and it sets where the ions near the interface end up, and so the interface's dipole. Melting eight pairs again in r²SCAN moved their mean barriers by up to 0.7 eV, and the standard errors leave that out.", "A stack has a gap if r²SCAN gives it over 0.3 eV at its one k-point. The others are averaged in, and the mean is unsound if they are the majority.", "By our own rule, a cell is partly crystallised if its cations' strongest Bragg peak is over half a perfect crystal's. Glassy ones have 0.15 to 0.4 of it, and some lie between.", "The hybrid's gaps of these glasses can miss those of real films by about 2 eV either way. Silica's is 9.9 eV against a measured 8.9 (Afanas'ev and Stesmans, 2000)."], "this_stack": {"electron_barrier_ev": 4.366, "hole_barrier_ev": 3.185, "r2scan_gap_at_one_k_point_ev": 1.493}, "mean_of_all_stacks": {"electron_barrier_ev": 4.321, "hole_barrier_ev": 3.231, "percent_with_a_gap": 100.0}, "partly_crystallised": false, "strongest_bragg_peak_of_the_cations": 0.158, "mean_atom_of_the_channel_faces": {"bonds_to_insulator_anions": 2.25, "bonds_to_insulator_cations": 0.062, "bonds_along_the_face": 0.125, "share_with_under_four_bonds": 0.062}, "largest_force_left_ev_angstrom": 0.067, "quench_ps": 14.1, "structure_from_learned_potential": {"lattice_angstrom": [[11.782, 0.0, 0.0], [0.0, 11.782, 0.0], [0.0, 0.0, 33.095]], "sites_fractional": [["Ga", 0.0462, 0.0304, 0.4521], ["In", 0.2912, 0.2961, 0.4476], ["Ga", 0.9882, 0.5096, 0.4448], ["In", 0.2563, 0.7477, 0.4556], ["Ga", 0.5076, 0.012, 0.4324], ["In", 0.7301, 0.21, 0.4397], ["Ga", 0.5134, 0.4805, 0.4298], ["In", 0.6973, 0.6993, 0.4542], ["As", 0.1229, 0.3885, 0.4038], ["As", 0.3852, 0.1453, 0.3964], ["As", 0.115, 0.865, 0.4073], ["As", 0.3942, 0.6345, 0.4008], ["As", 0.6293, 0.3546, 0.3921], ["As", 0.9058, 0.1239, 0.403], ["As", 0.6225, 0.864, 0.4013], ["As", 0.8682, 0.6307, 0.4024], ["Ga", 0.0072, 0.2579, 0.3571], ["In", 0.2463, 0.9978, 0.3592], ["Ga", 0.997, 0.7503, 0.3585], ["In", 0.256, 0.5089, 0.3568], ["Ga", 0.4999, 0.2492, 0.3506], ["In", 0.7584, 0.9991, 0.358], ["Ga", 0.5028, 0.7526, 0.3546], ["In", 0.7543, 0.5029, 0.354], ["As", 0.1151, 0.125, 0.3115], ["As", 0.385, 0.375, 0.3115], ["As", 0.1151, 0.625, 0.3115], ["As", 0.385, 0.875, 0.3115], ["As", 0.6151, 0.125, 0.3115], ["As", 0.885, 0.375, 0.3115], ["As", 0.6151, 0.625, 0.3115], ["As", 0.885, 0.875, 0.3115], ["Ga", 0.0, 0.0, 0.267], ["In", 0.25, 0.25, 0.267], ["Ga", 0.0, 0.5, 0.267], ["In", 0.25, 0.75, 0.267], ["Ga", 0.5, 0.0, 0.267], ["In", 0.75, 0.25, 0.267], ["Ga", 0.5, 0.5, 0.267], ["In", 0.75, 0.75, 0.267], ["As", 0.1151, 0.375, 0.2225], ["As", 0.385, 0.125, 0.2225], ["As", 0.1151, 0.875, 0.2225], ["As", 0.385, 0.625, 0.2225], ["As", 0.6151, 0.375, 0.2225], ["As", 0.885, 0.125, 0.2225], ["As", 0.6151, 0.875, 0.2225], ["As", 0.885, 0.625, 0.2225], ["Ga", 0.0, 0.25, 0.178], ["In", 0.25, 0.0, 0.178], ["Ga", 0.0, 0.75, 0.178], ["In", 0.25, 0.5, 0.178], ["Ga", 0.5, 0.25, 0.178], ["In", 0.75, 0.0, 0.178], ["Ga", 0.5, 0.75, 0.178], ["In", 0.75, 0.5, 0.178], ["As", 0.1151, 0.125, 0.1335], ["As", 0.385, 0.375, 0.1335], ["As", 0.1151, 0.625, 0.1335], ["As", 0.385, 0.875, 0.1335], ["As", 0.6151, 0.125, 0.1335], ["As", 0.885, 0.375, 0.1335], ["As", 0.6151, 0.625, 0.1335], ["As", 0.885, 0.875, 0.1335], ["Ga", 0.9966, 0.002, 0.0867], ["In", 0.2477, 0.2543, 0.0909], ["Ga", 0.005, 0.4966, 0.0874], ["In", 0.2355, 0.7629, 0.0881], ["Ga", 0.5005, 0.9982, 0.0921], ["In", 0.7507, 0.2553, 0.0872], ["Ga", 0.4949, 0.5069, 0.0898], ["In", 0.7554, 0.7491, 0.0871], ["As", 0.1406, 0.3924, 0.0443], ["As", 0.3881, 0.1229, 0.0497], ["As", 0.0914, 0.8672, 0.04], ["As", 0.3688, 0.6228, 0.0459], ["As", 0.615, 0.3902, 0.0444], ["As", 0.8865, 0.1382, 0.0395], ["As", 0.6182, 0.8864, 0.0458], ["As", 0.8885, 0.6187, 0.0405], ["Ga", 0.0428, 0.2517, 0.0039], ["In", 0.2148, 0.0295, 0.0161], ["Ga", 0.9459, 0.644, 0.9684], ["In", 0.3097, 0.4785, 0.9861], ["Ga", 0.4878, 0.2647, 0.0095], ["In", 0.7306, 0.0223, 0.9964], ["Ga", 0.4996, 0.7488, 0.012], ["In", 0.7318, 0.5249, 0.994], ["O", 0.8401, 0.3324, 0.8331], ["O", 0.8226, 0.6365, 0.5093], ["O", 0.0022, 0.6064, 0.551], ["O", 0.8423, 0.345, 0.5661], ["P", 0.9634, 0.7357, 0.7563], ["Y", 0.0356, 0.3078, 0.8463], ["O", 0.638, 0.4441, 0.7143], ["O", 0.4141, 0.4148, 0.4661], ["O", 0.9515, 0.2805, 0.7188], ["O", 0.2671, 0.785, 0.6547], ["O", 0.7674, 0.0067, 0.8561], ["O", 0.9939, 0.7801, 0.9451], ["P", 0.0707, 0.3109, 0.7065], ["O", 0.4073, 0.3609, 0.8084], ["O", 0.6108, 0.1995, 0.9029], ["O", 0.4834, 0.0027, 0.6229], ["O", 0.9926, 0.3441, 0.9606], ["O", 0.8034, 0.5444, 0.8352], ["Y", 0.803, 0.8016, 0.5806], ["O", 0.7667, 0.2453, 0.4995], ["O", 0.2785, 0.198, 0.7936], ["P", 0.1644, 0.1562, 0.772], ["O", 0.6807, 0.9137, 0.6109], ["O", 0.8045, 0.4426, 0.7676], ["Y", 0.466, 0.0831, 0.6914], ["O", 0.6264, 0.5361, 0.4663], ["P", 0.288, 0.0053, 0.4817], ["O", 0.7202, 0.1662, 0.7336], ["O", 0.0365, 0.4337, 0.8945], ["O", 0.0046, 0.6873, 0.7958], ["P", 0.2944, 0.3139, 0.8204], ["Y", 0.3917, 0.1169, 0.574], ["O", 0.5778, 0.0256, 0.7531], ["O", 0.9672, 0.9828, 0.9217], ["Y", 0.4839, 0.4257, 0.749], ["O", 0.8209, 0.2788, 0.6373], ["Y", 0.0885, 0.9274, 0.5548], ["O", 0.2487, 0.2408, 0.5736], ["O", 0.0659, 0.9831, 0.664], ["O", 0.0343, 0.8343, 0.7414], ["O", 0.5984, 0.9425, 0.6803], ["O", 0.6187, 0.7649, 0.754], ["Y", 0.9864, 0.2667, 0.5197], ["O", 0.01, 0.0733, 0.5038], ["P", 0.9511, 0.6716, 0.5161], ["O", 0.1808, 0.7797, 0.5683], ["Y", 0.1947, 0.8885, 0.7127], ["P", 0.9025, 0.8734, 0.941], ["O", 0.1601, 0.242, 0.7344], ["O", 0.8348, 0.7609, 0.7514], ["O", 0.1207, 0.1024, 0.8887], ["P", 0.5657, 0.1268, 0.9377], ["P", 0.9673, 0.8998, 0.6538], ["O", 0.3341, 0.7929, 0.7407], ["Y", 0.3402, 0.8324, 0.5944], ["O", 0.2765, 0.2784, 0.8644], ["O", 0.596, 0.1886, 0.9787], ["O", 0.6327, 0.7399, 0.8305], ["O", 0.0655, 0.1805, 0.7992], ["O", 0.3771, 0.9362, 0.4564], ["O", 0.8177, 0.5892, 0.9429], ["P", 0.4471, 0.315, 0.6538], ["O", 0.7706, 0.1529, 0.5814], ["O", 0.4837, 0.8803, 0.5487], ["O", 0.3121, 0.4299, 0.5442], ["P", 0.7661, 0.5758, 0.6448], ["P", 0.0009, 0.0603, 0.8843], ["O", 0.2858, 0.6361, 0.5], ["O", 0.3926, 0.6433, 0.5754], ["O", 0.5138, 0.2209, 0.7416], ["O", 0.5509, 0.1874, 0.5578], ["O", 0.6339, 0.1859, 0.8034], ["O", 0.6348, 0.0165, 0.9422], ["Y", 0.6758, 0.0918, 0.5276], ["O", 0.5902, 0.5763, 0.7822], ["O", 0.0211, 0.6484, 0.477], ["O", 0.156, 0.1602, 0.9789], ["O", 0.4443, 0.7263, 0.7994], ["O", 0.6288, 0.7198, 0.5679], ["O", 0.8596, 0.9241, 0.6776], ["P", 0.5849, 0.8071, 0.5362], ["O", 0.1018, 0.2743, 0.664], ["O", 0.9267, 0.4111, 0.4814], ["Y", 0.5161, 0.606, 0.6219], ["O", 0.4667, 0.402, 0.6196], ["O", 0.1962, 0.3937, 0.942], ["Y", 0.7736, 0.323, 0.7031], ["Y", 0.1192, 0.5483, 0.7715], ["O", 0.2957, 0.0308, 0.6844], ["P", 0.8531, 0.4487, 0.8106], ["P", 0.8506, 0.9383, 0.8307], ["P", 0.8607, 0.2396, 0.5956], ["O", 0.9234, 0.1656, 0.8814], ["O", 0.2159, 0.9119, 0.5016], ["O", 0.3771, 0.6043, 0.6651], ["O", 0.8039, 0.8344, 0.9164], ["P", 0.3428, 0.6922, 0.7693], ["O", 0.687, 0.6548, 0.6689], ["O", 0.0948, 0.4375, 0.7124], ["O", 0.5981, 0.4476, 0.5459], ["O", 0.69, 0.8863, 0.5278], ["O", 0.8491, 0.6456, 0.6188], ["O", 0.0685, 0.5495, 0.9585], ["O", 0.9717, 0.6257, 0.7284], ["P", 0.612, 0.1507, 0.7601], ["O", 0.945, 0.8005, 0.5274], ["O", 0.2384, 0.0042, 0.59], ["O", 0.586, 0.6276, 0.983], ["O", 0.8518, 0.8139, 0.8388], ["O", 0.3706, 0.2121, 0.64], ["O", 0.351, 0.0847, 0.5096], ["O", 0.5575, 0.7368, 0.4977], ["O", 0.107, 0.3962, 0.5561], ["O", 0.1809, 0.0383, 0.7577], ["P", 0.0695, 0.431, 0.9385], ["P", 0.5082, 0.6471, 0.943], ["O", 0.6146, 0.0861, 0.4636], ["P", 0.2599, 0.6557, 0.664], ["O", 0.193, 0.3901, 0.8089], ["O", 0.4367, 0.113, 0.9336], ["O", 0.9847, 0.4538, 0.8067], ["Y", 0.4525, 0.5443, 0.5177], ["O", 0.4176, 0.5545, 0.9408], ["O", 0.373, 0.5781, 0.7499], ["O", 0.98, 0.196, 0.5873], ["Y", 0.7543, 0.6872, 0.8774], ["Y", 0.6321, 0.3234, 0.5938], ["O", 0.238, 0.6757, 0.7949], ["O", 0.5083, 0.7975, 0.6328], ["O", 0.012, 0.7791, 0.6601], ["O", 0.4554, 0.7625, 0.9571], ["O", 0.3805, 0.3187, 0.9748], ["O", 0.5652, 0.253, 0.6579], ["O", 0.1842, 0.6455, 0.7017], ["O", 0.1931, 0.2872, 0.5022], ["Y", 0.753, 0.4439, 0.5111], ["Y", 0.7287, 0.5964, 0.7355], ["O", 0.9786, 0.985, 0.8459], ["O", 0.3991, 0.3643, 0.6919], ["O", 0.8415, 0.5069, 0.6747], ["P", 0.573, 0.9105, 0.636], ["P", 0.5748, 0.7042, 0.7925], ["Y", 0.7389, 0.9191, 0.733], ["Y", 0.2783, 0.2169, 0.9295], ["Y", 0.1868, 0.1203, 0.6424], ["P", 0.2197, 0.3388, 0.5452], ["O", 0.5844, 0.6509, 0.9068], ["O", 0.1859, 0.5962, 0.6301], ["O", 0.9456, 0.9111, 0.6065], ["O", 0.2068, 0.0764, 0.4541], ["Y", 0.0214, 0.5947, 0.6668], ["O", 0.8384, 0.9737, 0.7867], ["O", 0.6887, 0.4998, 0.6195], ["Y", 0.7371, 0.1847, 0.8568], ["Y", 0.1972, 0.5988, 0.5593], ["O", 0.868, 0.9145, 0.9826]]}, "structure_after_r2scan": {"lattice_angstrom": [[11.782, 0.0, 0.0], [0.0, 11.782, 0.0], [0.0, 0.0, 33.095]], "sites_fractional": [["Ga", 0.0376, 0.0263, 0.4509], ["In", 0.2818, 0.2892, 0.4475], ["Ga", 0.9783, 0.5053, 0.4452], ["In", 0.2552, 0.7482, 0.4543], ["Ga", 0.4999, 0.0084, 0.432], ["In", 0.7239, 0.2052, 0.4402], ["Ga", 0.506, 0.4763, 0.4296], ["In", 0.6874, 0.695, 0.4543], ["As", 0.1164, 0.3859, 0.4043], ["As", 0.3801, 0.1432, 0.396], ["As", 0.1098, 0.8613, 0.4067], ["As", 0.3911, 0.6336, 0.4006], ["As", 0.626, 0.3524, 0.3926], ["As", 0.9011, 0.1236, 0.4025], ["As", 0.6177, 0.8614, 0.4017], ["As", 0.8632, 0.632, 0.4031], ["Ga", 0.0054, 0.2572, 0.357], ["In", 0.2429, 0.9944, 0.3591], ["Ga", 0.994, 0.747, 0.358], ["In", 0.2524, 0.5058, 0.3574], ["Ga", 0.4978, 0.2472, 0.3508], ["In", 0.7549, 0.9962, 0.3584], ["Ga", 0.5008, 0.7505, 0.3543], ["In", 0.7525, 0.5009, 0.3547], ["As", 0.1151, 0.125, 0.3115], ["As", 0.385, 0.375, 0.3115], ["As", 0.1151, 0.625, 0.3115], ["As", 0.385, 0.875, 0.3115], ["As", 0.6151, 0.125, 0.3115], ["As", 0.885, 0.375, 0.3115], ["As", 0.6151, 0.625, 0.3115], ["As", 0.885, 0.875, 0.3115], ["Ga", 0.0, 0.0, 0.267], ["In", 0.25, 0.25, 0.267], ["Ga", 0.0, 0.5, 0.267], ["In", 0.25, 0.75, 0.267], ["Ga", 0.5, 0.0, 0.267], ["In", 0.75, 0.25, 0.267], ["Ga", 0.5, 0.5, 0.267], ["In", 0.75, 0.75, 0.267], ["As", 0.1151, 0.375, 0.2225], ["As", 0.385, 0.125, 0.2225], ["As", 0.1151, 0.875, 0.2225], ["As", 0.385, 0.625, 0.2225], ["As", 0.6151, 0.375, 0.2225], ["As", 0.885, 0.125, 0.2225], ["As", 0.6151, 0.875, 0.2225], ["As", 0.885, 0.625, 0.2225], ["Ga", 0.0, 0.25, 0.178], ["In", 0.25, 0.0, 0.178], ["Ga", 0.0, 0.75, 0.178], ["In", 0.25, 0.5, 0.178], ["Ga", 0.5, 0.25, 0.178], ["In", 0.75, 0.0, 0.178], ["Ga", 0.5, 0.75, 0.178], ["In", 0.75, 0.5, 0.178], ["As", 0.1151, 0.125, 0.1335], ["As", 0.385, 0.375, 0.1335], ["As", 0.1151, 0.625, 0.1335], ["As", 0.385, 0.875, 0.1335], ["As", 0.6151, 0.125, 0.1335], ["As", 0.885, 0.375, 0.1335], ["As", 0.6151, 0.625, 0.1335], ["As", 0.885, 0.875, 0.1335], ["Ga", 0.997, 0.0006, 0.0865], ["In", 0.2478, 0.2535, 0.0909], ["Ga", 0.0026, 0.4978, 0.0873], ["In", 0.2335, 0.7645, 0.0885], ["Ga", 0.4999, 0.9984, 0.0923], ["In", 0.7512, 0.2538, 0.0873], ["Ga", 0.4942, 0.5065, 0.0904], ["In", 0.7551, 0.7488, 0.087], ["As", 0.1365, 0.3898, 0.0442], ["As", 0.383, 0.1182, 0.0497], ["As", 0.0871, 0.8624, 0.0397], ["As", 0.363, 0.619, 0.0483], ["As", 0.6117, 0.3871, 0.0453], ["As", 0.8846, 0.1336, 0.0395], ["As", 0.6152, 0.884, 0.0463], ["As", 0.8858, 0.6181, 0.0405], ["Ga", 0.04, 0.2449, 0.004], ["In", 0.2133, 0.0221, 0.0142], ["Ga", 0.9358, 0.637, 0.9671], ["In", 0.2981, 0.4755, 0.9881], ["Ga", 0.4823, 0.2616, 0.0109], ["In", 0.7254, 0.0199, 0.9972], ["Ga", 0.4929, 0.746, 0.015], ["In", 0.7231, 0.5228, 0.9952], ["O", 0.812, 0.3202, 0.8342], ["O", 0.808, 0.6332, 0.5085], ["O", 0.9786, 0.608, 0.554], ["O", 0.826, 0.3433, 0.5663], ["P", 0.943, 0.7236, 0.7555], ["Y", 0.0074, 0.2869, 0.8471], ["O", 0.6181, 0.4313, 0.7144], ["O", 0.4044, 0.4099, 0.465], ["O", 0.9312, 0.2724, 0.719], ["O", 0.249, 0.7775, 0.6515], ["O", 0.7316, 0.9944, 0.8525], ["O", 0.9849, 0.7738, 0.9455], ["P", 0.0505, 0.301, 0.7062], ["O", 0.3789, 0.3475, 0.8044], ["O", 0.5892, 0.1942, 0.9047], ["O", 0.4649, 0.9934, 0.6209], ["O", 0.9839, 0.3372, 0.9623], ["O", 0.7795, 0.5319, 0.8382], ["Y", 0.7862, 0.7905, 0.5787], ["O", 0.7579, 0.2378, 0.5005], ["O", 0.2484, 0.1805, 0.7954], ["P", 0.1366, 0.1435, 0.7711], ["O", 0.6626, 0.904, 0.6091], ["O", 0.7817, 0.4361, 0.7695], ["Y", 0.4453, 0.0708, 0.6895], ["O", 0.6168, 0.5322, 0.4665], ["P", 0.2774, 0.0032, 0.4807], ["O", 0.6969, 0.1588, 0.7325], ["O", 0.026, 0.4146, 0.8945], ["O", 0.977, 0.6741, 0.7958], ["P", 0.2713, 0.2977, 0.8205], ["Y", 0.3723, 0.1143, 0.5731], ["O", 0.5569, 0.0144, 0.7509], ["O", 0.9601, 0.9727, 0.9206], ["Y", 0.4605, 0.4135, 0.7472], ["O", 0.8093, 0.2736, 0.6372], ["Y", 0.0708, 0.925, 0.5526], ["O", 0.2315, 0.2397, 0.5721], ["O", 0.0439, 0.9758, 0.663], ["O", 0.0145, 0.8231, 0.7423], ["O", 0.5782, 0.9306, 0.6783], ["O", 0.5967, 0.7524, 0.7557], ["Y", 0.9679, 0.2587, 0.5178], ["O", 0.9992, 0.0656, 0.503], ["P", 0.9361, 0.668, 0.5166], ["O", 0.1624, 0.7758, 0.5656], ["Y", 0.1714, 0.8755, 0.7108], ["P", 0.893, 0.8658, 0.9403], ["O", 0.14, 0.2319, 0.7341], ["O", 0.8148, 0.7475, 0.7484], ["O", 0.0849, 0.1068, 0.8814], ["P", 0.5547, 0.12, 0.9405], ["P", 0.9464, 0.8916, 0.6525], ["O", 0.3094, 0.7825, 0.7404], ["Y", 0.3221, 0.8276, 0.5915], ["O", 0.2723, 0.2636, 0.865], ["O", 0.5912, 0.1831, 0.9807], ["O", 0.6023, 0.7236, 0.8322], ["O", 0.0338, 0.1694, 0.7962], ["O", 0.3667, 0.933, 0.4557], ["O", 0.8045, 0.5847, 0.9434], ["P", 0.4274, 0.3051, 0.652], ["O", 0.7504, 0.1523, 0.5814], ["O", 0.4678, 0.8732, 0.5467], ["O", 0.2922, 0.4278, 0.5418], ["P", 0.7426, 0.5685, 0.6458], ["P", 0.97, 0.0519, 0.8821], ["O", 0.2738, 0.6332, 0.4982], ["O", 0.3724, 0.6371, 0.5738], ["O", 0.4883, 0.2077, 0.7391], ["O", 0.5332, 0.1808, 0.5569], ["O", 0.6054, 0.1762, 0.8014], ["O", 0.627, 0.0117, 0.9434], ["Y", 0.6593, 0.0847, 0.5278], ["O", 0.5657, 0.5627, 0.7825], ["O", 0.0131, 0.6383, 0.4802], ["O", 0.1531, 0.1553, 0.9782], ["O", 0.4181, 0.7122, 0.7987], ["O", 0.6103, 0.7111, 0.5653], ["O", 0.8388, 0.9147, 0.6763], ["P", 0.5685, 0.8002, 0.5339], ["O", 0.0798, 0.2637, 0.6637], ["O", 0.911, 0.4058, 0.4801], ["Y", 0.495, 0.5971, 0.6199], ["O", 0.4456, 0.3909, 0.6174], ["O", 0.1871, 0.3877, 0.9431], ["Y", 0.754, 0.3128, 0.7018], ["Y", 0.09, 0.5316, 0.7733], ["O", 0.2749, 0.0185, 0.6836], ["P", 0.828, 0.4375, 0.8126], ["P", 0.8181, 0.9281, 0.8279], ["P", 0.8439, 0.2365, 0.5948], ["O", 0.8836, 0.1496, 0.8826], ["O", 0.2055, 0.911, 0.5011], ["O", 0.3559, 0.5952, 0.6624], ["O", 0.7965, 0.8265, 0.9148], ["P", 0.3192, 0.6786, 0.7672], ["O", 0.6623, 0.6453, 0.6702], ["O", 0.0763, 0.4271, 0.7125], ["O", 0.5822, 0.442, 0.5453], ["O", 0.6746, 0.8787, 0.5262], ["O", 0.8231, 0.6401, 0.6196], ["O", 0.056, 0.5415, 0.9564], ["O", 0.9586, 0.6145, 0.728], ["P", 0.5879, 0.1402, 0.758], ["O", 0.9293, 0.7981, 0.5253], ["O", 0.2198, 0.9998, 0.5888], ["O", 0.5739, 0.6224, 0.9857], ["O", 0.8192, 0.8034, 0.8353], ["O", 0.3504, 0.2013, 0.6393], ["O", 0.3412, 0.0834, 0.5081], ["O", 0.541, 0.7326, 0.495], ["O", 0.0875, 0.3918, 0.5534], ["O", 0.153, 0.0266, 0.7558], ["P", 0.0598, 0.421, 0.9382], ["P", 0.495, 0.6448, 0.9461], ["O", 0.6057, 0.0832, 0.4636], ["P", 0.2396, 0.6485, 0.6607], ["O", 0.1658, 0.3715, 0.8123], ["O", 0.4256, 0.1033, 0.9399], ["O", 0.9595, 0.4404, 0.8099], ["Y", 0.4367, 0.5394, 0.5165], ["O", 0.4028, 0.5542, 0.9438], ["O", 0.3549, 0.5685, 0.7467], ["O", 0.9611, 0.1891, 0.585], ["Y", 0.733, 0.6801, 0.877], ["Y", 0.6143, 0.3163, 0.5926], ["O", 0.2147, 0.6563, 0.7926], ["O", 0.4893, 0.7882, 0.6303], ["O", 0.9932, 0.772, 0.6598], ["O", 0.4454, 0.7609, 0.9605], ["O", 0.3768, 0.319, 0.9762], ["O", 0.5455, 0.2439, 0.6561], ["O", 0.1648, 0.64, 0.6985], ["O", 0.1768, 0.2821, 0.5003], ["Y", 0.7383, 0.44, 0.5106], ["Y", 0.7042, 0.5853, 0.7361], ["O", 0.9439, 0.9737, 0.845], ["O", 0.3795, 0.3563, 0.6897], ["O", 0.8198, 0.5014, 0.6755], ["P", 0.5541, 0.9007, 0.6337], ["P", 0.5489, 0.69, 0.7932], ["Y", 0.7155, 0.905, 0.7307], ["Y", 0.2779, 0.2188, 0.9306], ["Y", 0.1672, 0.1106, 0.6423], ["P", 0.2012, 0.3355, 0.5431], ["O", 0.5701, 0.647, 0.9098], ["O", 0.1644, 0.5895, 0.6272], ["O", 0.9258, 0.9017, 0.6052], ["O", 0.1969, 0.0746, 0.4532], ["Y", 0.0019, 0.5869, 0.6656], ["O", 0.8115, 0.964, 0.7839], ["O", 0.6669, 0.4906, 0.6207], ["Y", 0.7046, 0.1734, 0.8555], ["Y", 0.1777, 0.5954, 0.5562], ["O", 0.8573, 0.9088, 0.9815]]}, "definitions": "The barrier for holes is the channel's valence edge less the insulator's, and that for electrons is the insulator's conduction edge less the channel's. By our own rule, the glass's valence edge passes over one filled level for every 20 anions, which in oxides usually puts it 0.2 to 0.7 eV under the highest, and with nitrogen can put it further. Its conduction edge passes over up to as many empty levels that are spread over fewer than ten atoms.", "run_times": ["r²SCAN and HSE06 on the channel's crystal in our DFT code (8 atoms): 279 s on 16 vCPUs (AMD EPYC).", "melt, quench and vibrations of the glass with PET-MAD, 6 runs (102 atoms): 1,425 to 1,885 s each on 4 vCPUs (Intel Xeon).", "r²SCAN relaxation of the glass in our DFT code, 6 runs (102 atoms): 264 to 601 s each on 16 vCPUs (AMD EPYC, Intel Xeon).", "levels of the glass in our DFT code, once with HSE06 and twice with dielectric-dependent PBE0, 6 runs (102 atoms): 169 to 308 s each on 16 vCPUs (AMD EPYC).", "melt and quench of the insulator on the channel with PET-MAD, 10 runs (244 atoms): 565 to 1,454 s each on 16 vCPUs (AMD EPYC, Intel Xeon).", "r²SCAN relaxation of the stack in our DFT code, 10 runs (244 atoms): 265 to 715 s each on 16 vCPUs (AMD EPYC, Intel Xeon)."]}